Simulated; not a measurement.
{"formula": "Ce6Mg23As", "space_group": "Fm-3m", "property": "orbital make-up of the electronic states", "method": {"name": "r²SCAN, with Löwdin's projections of the states", "program": "our DFT code", "known_error": "In our tests on 61 crystals, our DFT code and VASP agreed within 0.05 eV on a centre and 1 point on a share nine times in ten, but another choice of orbitals often changes a share by 10 to 60% of itself, and typically moves a centre by 0.1 eV, or by 0.3 for an early metal's d and 0.7 for a metal's p."}, "notes": ["Our DFT code projects the states on free atoms' orbitals, made orthogonal by Löwdin's method, and our own script averages over energy, so counts and shares are approximate.", "A shell's centre is the mean energy of the middle 80% of its filled states, over all its element's atoms, and its marks are the means around their 10% and 90% points. Its count includes its share of the bonds, so a formally empty shell has one too.", "Energies are from the Fermi level, and states are counted down to −12 eV, or −17 for Ce 5d, As 4s and As 4p. A shell may have gaps between its marks, so its centre is a mean and needn't be a level. Weight in a distant band can pull a mark far out, and the centre too.", "Densities of states are of both spins, and are converged to about 5%, except beside narrow peaks and in dips. Those at the Fermi level are averaged over about 0.1 eV, so beside a steep edge they take in its tail.", "The d shell of Ce is wide enough to take in part of the neighbours' states, so its weight in the filled states and at the Fermi level can be too high.", "These states are calculated without spin–orbit coupling, which would split Ce 4f.", "The remaining notes are on the crystal's structure and ground state.", "r²SCAN leaves the 4f electron of trivalent Ce at the Fermi level, which can make an insulator a metal. A partly filled 4f shell has several states in r²SCAN, and a calculation can end in one that is up to 0.1 eV per atom above the lowest.", "r²SCAN can give a metal moments that are too large, or that the real one lacks, and can choose the wrong order."], "caution": "Some of these results are doubtful; see the notes after them.", "values": {"filled_shells": {"Ce 5d": {"electrons_per_atom": 2.8, "centre_eV": -1.35, "lower_mark_eV": -3.5, "upper_mark_eV": -0.2}, "Ce 4f": {"electrons_per_atom": 1.2, "centre_eV": -0.52, "lower_mark_eV": -0.9, "upper_mark_eV": -0.2}, "As 4s": {"electrons_per_atom": 1.5, "centre_eV": -10.5, "lower_mark_eV": -10.5, "upper_mark_eV": -9.8}, "As 4p": {"electrons_per_atom": 3.7, "centre_eV": -2.65, "lower_mark_eV": -3.2, "upper_mark_eV": -1.7}}, "states_at_the_fermi_level_per_eV_per_atom": 0.65, "mean_states_per_eV_per_atom_in_ranges_from_the_fermi_level": {"−1.5 to 0 eV": 0.7, "−0.3 to 0 eV": 0.68, "0 to 0.3 eV": 0.59, "0 to 1.5 eV": 1.74}, "shares_at_the_fermi_level_percent": {"Ce 5d": 41, "Ce 4f": 13, "the rest": 46}, "states_at_the_fermi_level_per_eV_per_atom_of_its_element": {"Ce 5d": 1.34, "Ce 4f": 0.41, "As 4s": 0.009, "As 4p": 0.056}}, "structure": {"cell": {"a": 14.567}, "sites": [["Ce", "24e", 0.295, 0, 0], ["Mg", "4a", 0, 0, 0], ["Mg", "24d", 0, 0.25, 0.25], ["Mg", "32f", 0.1221, 0.1221, 0.1221], ["Mg", "32f", 0.3281, 0.3281, 0.3281], ["As", "4b", 0.5, 0.5, 0.5]], "relaxed_in": "r²SCAN", "starting_structure": "a measured one from the Crystallography Open Database"}, "ground_state": {"method": "r²SCAN", "program": "our DFT code", "energy_above_hull_meV_per_atom": 0, "magnetic_order": "ferromagnetic", "kind_of_order_is_decided_in_this_method": false}, "notes_on_the_results": {"notes": ["Within 1.5 eV of the Fermi level the density of states, per eV and atom and averaged over about 0.1 eV, is highest (4.20) at +1.45 eV. Within 1.5 eV of the Fermi level it is lowest (0.38) at −1.25 eV.", "The rest of the states lies in shells that aren't named, such as most elements' outer s, or in no orbital, as between the atoms. At the Fermi level it is so large that the named shells are a poor description. Most metals' empty p shells aren't projected on, so their neighbours' counts and shares take in part of that weight.", "The remaining notes are on the crystal's structure and ground state.", "The magnetic order is undecided, since the lowest states are too close to rank with confidence."]}, "run_times": {"this_property": ["Our DFT code, r²SCAN single point with density of states (30 atoms, 5×5×5 k-mesh, 8×8×8 k-mesh for the density of states, spin-polarised): 1.7 min on 16 vCPUs (AMD EPYC)."]}}